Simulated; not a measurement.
{"formula": "EuCl2", "space_group": "Pnma", "property": "surface energy and band edges", "of": {"face": "(1 0 0)", "termination": "Cl, with Cl at 0.88 Å and 2 Eu at 1.68 Å beneath it as cut"}, "method": {"name": "r²SCAN+rVV10 on a slab, with HSE06 for the band edges that are marked so", "program": "our DFT code", "known_error": "Magnets with a gap are untested, and on ten faces of other crystals ionisation energies were on average 0.8 eV too low in r²SCAN and 0.4 eV off in HSE06, and up to 1.7 and 1.1 too low."}, "notes": ["The slab was started in the crystal's magnetic order, and no other was tried at the face.", "The moments are sizes, for each element's outermost atoms, however deep those lie. Each is within a sphere whose radius is about 0.4 of its atom's shortest bond, so a change in that bond at the face changes the value by that alone.", "The cut breaks 15.2 Eu–Cl (2.96 to 3.05 Å) bonds per nm², for the two new faces together.", "The slab's atoms weren't shaken in DFT, so any distortion that orders the orbitals at the face may have been missed. In our tests with a U on six faces whose ions have a choice of orbitals, shaking lowered two surface energies, by 12 and 23%.", "The slab is bare and stoichiometric. A learned potential (PET-OMat) chose its cut and starting positions, from which r²SCAN+rVV10 relaxed it, with its middle held. A reconstruction may have been missed.", "The remaining notes are on the crystal's structure and ground state.", "r²SCAN can make the volume of a compound of divalent Eu 5% too small.", "Going by its formulas, the lowest mixture of competing phases holds more trivalent Eu than the crystal does. r²SCAN binds that ion too weakly, and so puts the crystal too low against that mixture, by up to about 30 meV per atom.", "r²SCAN puts europium's filled 4f states too high, so the real gap may be much wider than r²SCAN's.", "r²SCAN+rVV10 can choose the wrong magnetic order, or give one to a crystal that really has none."], "structure": {"cell": {"a": 7.447, "b": 4.435, "c": 8.902}, "sites": [["Eu", "4c", 0.2496, 0.25, 0.118], ["Cl", "4c", 0.0248, 0.25, 0.8334], ["Cl", "4c", 0.1435, 0.25, 0.4291]], "relaxed_in": "r²SCAN+rVV10", "starting_structure": "a calculated one from the Materials Project", "slab": {"atoms": 36, "thickness_A": 22.3, "surface_cell": {"a": 4.43, "b": 8.9, "gamma": 90.0}}}, "values": {"surface_energy_J_per_m2": 0.52, "ionisation_energy_eV": 3.9, "electron_affinity_eV": 2.69, "ionisation_energy_hse06_eV": 5.69, "electron_affinity_hse06_eV": 2.32, "gap_at_face_eV": 1.21, "tensile_surface_stress_averaged_over_directions_N_per_m": 1.2, "outer_atoms_move_out_from_slab_middle_A": {"Cl": -0.27}, "moment_within_spheres_of_topmost_atoms_μB": {"Eu": 6.88}, "their_moment_within_spheres_in_the_crystal_μB": {"Eu": 6.87}}, "ground_state": {"method": "r²SCAN+rVV10", "program": "our DFT code", "energy_above_hull_meV_per_atom": 0, "magnetic_order": "ferromagnetic"}, "notes_on_the_results": {"notes": ["The band edges in HSE06 rest on its gap for the crystal, of 3.37 eV. With divalent europium this gap depends on the code: VASP's is usually about 0.3 eV narrower than our DFT code's.", "Another cut of this face gives 0.51 J/m²."]}, "run_times": {"this_property": ["The learned potential PET-OMat, first guess at the structure, which DFT may not use (12 atoms): 8 s on 4 vCPUs (AMD EPYC).", "The learned potential PET-OMat, screening and relaxations of candidate slabs, 3 runs (at most 96 atoms): from 55 s (1 face) to 5.8 min (13 faces) on 16 vCPUs (AMD EPYC), summing to 7.8 min.", "Our DFT code, r²SCAN+rVV10 relaxation in a fixed cell, 8 runs (spin-polarised, cell with vacuum): from 27 s (24 atoms, 8 k-points, 5 steps) to 82 s (60 atoms, 6 k-points, 4 steps) on 16 vCPUs (AMD EPYC), summing to 7.3 min.", "Our DFT code, r²SCAN+rVV10 single point, 12 runs (spin-polarised): from 10 s (12 atoms, 140 k-points) to 68 s (60 atoms, 9 k-points, cell with vacuum) on 16 vCPUs (AMD EPYC), summing to 6.1 min.", "Our DFT code, r²SCAN+rVV10 single point, 4 runs (spin-polarised): from 19 s (12 atoms, 45 k-points) to 50 s (24 atoms, 6 k-points, cell with vacuum) on 4 vCPUs (AMD EPYC), summing to 2.0 min.", "Our DFT code, r²SCAN+rVV10 single point with band energies, 4 runs (spin-polarised, cell with vacuum): from 79 s (36 atoms, 15 k-points, bands at 26 k-points) to 2.7 min (60 atoms, 9 k-points, bands at 14 k-points) on 16 vCPUs (AMD EPYC), summing to 8.2 min.", "Our DFT code, r²SCAN+rVV10 single point with band energies (12 atoms, 45 k-points, bands at 1 k-point, spin-polarised): 17 s on 4 vCPUs (AMD EPYC).", "Our DFT code, HSE06 single point with band energies (12 atoms, 45 k-points, bands at 3 k-points, spin-polarised): 51 s on 16 vCPUs (AMD EPYC).", "Our DFT code, HSE06 single point, 4 runs (spin-polarised, cell with vacuum): from 91 s (24 atoms, 6 k-points) to 2.6 min (24 atoms, 8 k-points) on 16 vCPUs (AMD EPYC), summing to 8.3 min.", "Together these used 10 vCPU-hours.", "These runs were for 4 cuts of its faces together."]}}